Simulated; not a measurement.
{"what": "the Si 2p and O 1s XPS lines at a defect", "defect": "a vacancy of O", "place": "4.6 Å into the amorphous SiO₂ from interface 2, 4H-SiC(1-100) under SiO₂", "stack": "SiO₂ on 4H-SiC(1-100)", "series": ["XPS lines: the O vacancy in a stack of SiO₂ on 4H-SiC(1-100), by its depth at interface 2, 4H-SiC(1-100) under SiO₂"], "model": "The clean cell has 265 atoms and is 12.3 × 10.1 Å in the plane. It repeats 13 Å of 4H-SiC and 12 Å of amorphous SiO₂, with no vacuum. In the plane the 4H-SiC has r²SCAN's lattice constant (a = 3.078 Å). The film is one small, fully bonded network of about 2.2 g/cm³, which stands in for the glass. Interface 1 has seven Si–O, four C–Si and three C–O bonds to the film. Interface 2 has seven Si–O, five C–Si and two C–O bonds to the film. The cell is one of 48 networks that were annealed by switching bonds under a model of springs, with four H atoms on chosen sorts of site. The learned potential PET-MAD relaxed the lowest, and r²SCAN chose among eight for a low energy, a clean gap, a small field in the channel and a usual density. The cell was aged until 47 anneals and pushes with PET-MAD proposed nothing that r²SCAN put 0.01 eV lower. r²SCAN then relaxed its atoms and its period. A real interface has many local structures, and this is only one.", "method": "XPS binding energies by ΔSCF in VASP 6.6.1, with plane waves to 420 eV and PAW potentials, in the screened hybrid HSE06, the meta-GGA r²SCAN and the GGA PBEsol, each self-consistent. A binding energy is the total energy with one core electron taken from one atom, less the ground state's, with the atoms held. The valence electrons relax about the hole. The hole is spherical and has no spin, and the other core electrons are frozen, so there are no multiplets, spin–orbit splittings, satellites or widths. The structures were relaxed beforehand in our DFT code's HSE06. The runs have the one k-point (¼, ¼, ¼). The electron leaves the cell, and the hole's periodic images are removed by this study's own solution of Komsa and Pasquarello's model, with the layers' calculated optical permittivities. That leaves a lone hole at its nearest interface, with the thick layer on each side going on for ever, and with any layer of under 8.5 Å between them as it is. No layer has free carriers. The defect has the lowest form that a search found near its site, from starts that were built by rule or proposed by learned potentials. It's named as it was built, and its bonds show what it became. Only a few of the added and near atoms have a hole. Most near ones were picked for a bond to an added atom or for the largest change of their potential in our DFT code, so they aren't typical. Each charge has the spin that a search for lower electronic states found in our DFT code, and keeps it with the hole. Of the charges that stayed at the defect, those given are up to three that HSE06 has lowest as the Fermi level crosses the gap of 4H-SiC, with the one at its top, and the neutral one of a bare O vacancy. None under −4 was tried, and those over +4 only for some impurities and added protons. The defect's own images are removed by that model too, with static permittivities, and its cell is lined up with the clean stack at the far atoms. The PAW files are C, H, O and Si_GW. VASP's warning from BRMIX comes once, as a charged cell's run starts from neutral atoms' densities, and is harmless there. Where mixing didn't settle, a run went on by direct minimisation, and any error from FEXCP is that first try's.", "known_errors": "Against measurements, this study's HSE06 values (r²SCAN's at metals) were off on average by 0.32 eV (28.4%) in 55 shifts of atoms at interfaces or defects (with the right sign in 50 of the 51 of 0.3 eV or more), 0.33 eV (12.1%) in 16 shifts between layers (with the right sign in 16 of the 16 of 0.3 eV or more) and 0.42 eV (42% of a typical shift of 1 eV) in 38 lines counted from another element's or from a metal's Fermi level. Our marks are 25% with nine right signs in ten for each of the first two groups, and 0.5 eV for the third. By those, the first misses. Without GeO₂'s values, whose miss led us to change Ge's PAW file, the first group was 0.29 eV (26.6%) off, and the first misses. 49 more measured values have no calculated one. A measured peak's assignment to a bonding is itself often inferred, and some were measured on another shell, as Ga's and Ge's 3d. Of the shifts in the first two groups, Si's 36 were 0.20 eV (10.8%) off; O's 12 were 0.50 eV (32.1%) off. As a test of the frozen core, HSE06's shifts between gas molecules were set against all-electron ΔSCF in PySCF: Si 2p was, on average over 5 shifts, 0.26 eV (12%) too large; O 1s was, on average over 15 shifts, 0.02 eV (1%) off. In r²SCAN, a cell of twice the area moved six shifts in three clean stacks by up to 0.04 eV (4% of a shift of 1 eV), and a 4 × 4 mesh of k-points by up to 0.01. A shift between two layers includes this model's interface dipole. Its error can only be judged from the band offsets, which have the functional's own error too. Over this study's defects the size checks average 0.02, 0.03 and 0.07 eV at charges 0, ±1 and ±2 (about 9, 3 and 6% of the initial-state changes), though far-reaching forms have none. At ±3 and ±4, where few have one, the correction for the defect's images averages 0.4 eV (25%). No higher charge has one, so those are the least sure. ", "notes": ["With the defect in charge +2, Si174 lies 1.5 Å from its own site in the clean stack; Si175 lies 2.3 Å from its own site in the clean stack.", "With the defect in charge +1, Si175 lies 2.2 Å from its own site in the clean stack.", "The Fermi levels given are this cell's. With the changes of HSE06's energies in a cell of twice the area, another charge is the lowest over 11% of the gap.", "An unpaired electron splits the lines of the atoms that it lies on, and the values are of the mean.", "A hole and its periodic images can pull an empty level under the filled ones, and the lowest state then has electrons in that level, which sudden photoemission need not put there. Where that happened or was likely, or the run didn't settle, the value is instead that of the state which direct minimisation reaches from the ground state's orbitals, with no empty bands, of which VASP warns. That is so in r²SCAN and PBEsol for Si174 in charge +2.", "No value is given where it wasn't run, as r²SCAN's hole had drawn electrons into an empty level. That is so in HSE06 for Si174 in charge +1.", "No value is given where the hole pulls an empty level under the filled ones, and draws electrons into it, which sudden photoemission need not do. That is so in r²SCAN and PBEsol for Si174 in charge +1."], "conventions": "A shift is positive where the binding energy is higher, and counts from a layer's mean line in the clean stack: Si 2p from that of the 4H-SiC and O 1s from that of the amorphous SiO₂. A mean line is that of the layer's regular inner atoms, with their mean initial state and the mean screening of up to three of them. A shift's initial-state part is that of the core's Kohn–Sham level in the ground state, and its final-state part is the rest, which comes from how the hole is screened. Each binding energy is calculated as a difference from the same line in a gas, and put on an absolute scale by the measured Si 2p at 107.3 eV in SiH₄ (as given in Ozaki, arXiv:1607.05544, 2016) and O 1s at 539.9 eV in H₂O (as given in Huang, J. Chem. Theory Comput., 20, 7990, 2024). A shift uses no measured value. The valence edge of 4H-SiC is its bulk's, at the layer's middle in the clean stack, in each functional's own bands, and a crystal's includes spin–orbit coupling. Its distance from this cell's last filled level is our DFT code's, with r²SCAN's for PBEsol. A measurement from the Fermi level is higher by that level's height over the edge. An IAO charge is an atom's charge in our DFT code's intrinsic atomic orbitals, in HSE06, without the hole. Atoms keep their numbers in the clean stack. A depth counts from the plane that divides two layers, which an interface's own atoms can lie on either side of. Both interfaces are 4H-SiC(1-100) under SiO₂. Added atoms follow the last. A change is an atom's binding energy with the defect, less its own in the clean stack. Places in Å count from the defect's centre, with z across the layers. A size check is what a cell of twice the area, relaxed again, would add to a line's initial-state part, going by the potential at that atom in our DFT code's HSE06. The values don't include it.", "mean_lines_of_the_clean_stack": [{"line": "Si 2p", "layer": "4H-SiC", "inner_atoms": 40, "of_which_a_hole_counts_in_the_mean": 1, "shift_eV": "the zero", "Si 2p binding energy from the valence edge of 4H-SiC, eV": {"HSE06": 99.23, "r²SCAN": 99.6, "PBEsol": 99.8}, "standard_deviation_of_their_initial_state_shifts_in_PBEsol_eV": 0.05, "slope_of_the_layer's_initial_state_shifts_along_z_in_PBEsol_eV_per_nm": 0.02, "part of the line that is screening by the other layers, in the continuum model, eV": 0.04}, {"line": "Si 2p", "layer": "amorphous SiO₂", "inner_atoms": 17, "of_which_a_hole_counts_in_the_mean": 3, "shift_eV": {"HSE06": 2.61, "r²SCAN": 2.68, "PBEsol": 2.49}, "Si 2p binding energy from the valence edge of 4H-SiC, eV": {"HSE06": 101.84, "r²SCAN": 102.28, "PBEsol": 102.3}, "standard_deviation_of_their_initial_state_shifts_in_PBEsol_eV": 0.27, "slope_of_the_layer's_initial_state_shifts_along_z_in_PBEsol_eV_per_nm": 0.3, "part of the line that is screening by the other layers, in the continuum model, eV": -0.21}, {"line": "O 1s", "layer": "amorphous SiO₂", "inner_atoms": 36, "of_which_a_hole_counts_in_the_mean": 3, "shift_eV": "the zero", "O 1s binding energy from the valence edge of 4H-SiC, eV": {"HSE06": 530.67, "r²SCAN": 531.18, "PBEsol": 531.44}, "standard_deviation_of_their_initial_state_shifts_in_PBEsol_eV": 0.18, "slope_of_the_layer's_initial_state_shifts_along_z_in_PBEsol_eV_per_nm": 0.3, "part of the line that is screening by the other layers, in the continuum model, eV": -0.16}], "the_same_atoms_in_the_clean_stack": [{"atom": "Si174", "place": "5.6 Å into the amorphous SiO₂ from interface 2", "bonds_angstrom": {"O199": 1.628, "O247": 1.655, "O255": 1.655, "O218": 1.689}, "iao_charge": 1.84, "Si 2p shift, eV": {"HSE06": 3.22, "r²SCAN": 3.28, "PBEsol": 3.07}, "parts_of_PBEsol's_shift_eV": {"initial_state": 1.56, "final_state": 1.51}}, {"atom": "Si175", "place": "4.0 Å into the amorphous SiO₂ from interface 2", "bonds_angstrom": {"O258": 1.61, "O223": 1.612, "O201": 1.626, "O255": 1.65}, "iao_charge": 1.85, "Si 2p shift, eV": {"HSE06": 2.72, "r²SCAN": 2.79, "PBEsol": 2.59}, "parts_of_PBEsol's_shift_eV": {"initial_state": 1.13, "final_state": 1.46}}, {"atom": "O259", "place": "6.0 Å into the amorphous SiO₂ from interface 1", "bonds_angstrom": {"Si165": 1.607, "Si195": 1.619}, "bond_angles_degrees": [147], "iao_charge": -0.93, "O 1s shift, eV": {"HSE06": 0.02, "r²SCAN": 0.04, "PBEsol": 0.02}, "parts_of_PBEsol's_shift_eV": {"initial_state": -0.07, "final_state": 0.09}}], "with_the_defect": [{"charge": "+2", "net_spin_moment_mu_B": 0, "Fermi levels at which our DFT code's HSE06 has it lowest of the charges that stayed at the defect, in eV over the valence edge of 4H-SiC where that layer comes nearest, in a gap of 3.13 eV": [0.0, 1.73], "place": "4.6 Å into the amorphous SiO₂ from interface 2", "new_bonds_angstrom": {"Si174–O259": 1.84, "Si175–O222": 1.77}, "atoms_with_a_hole": [{"atom": "Si174", "which": "3.2 Å from the defect's centre", "place": "5.9 Å into the amorphous SiO₂ from interface 1", "bonds_angstrom": {"O199": 1.581, "O247": 1.618, "O218": 1.626, "O259": 1.837}, "iao_charge": 1.84, "Si 2p shift, eV": {"HSE06": 4.8, "r²SCAN": 4.84, "PBEsol": 4.56}, "parts_of_PBEsol's_shift_eV": {"initial_state": 3.08, "final_state": 1.48}, "change_eV": {"HSE06": 1.58, "r²SCAN": 1.56, "PBEsol": 1.49}, "parts_of_PBEsol's_change_eV": {"initial_state": 1.52, "final_state": -0.03}, "size_check_eV": 0.19}, {"atom": "Si175", "which": "3.9 Å from the defect's centre", "place": "3.0 Å into the amorphous SiO₂ from interface 2", "bonds_angstrom": {"O258": 1.592, "O201": 1.593, "O223": 1.602, "O222": 1.773}, "iao_charge": 1.84, "Si 2p shift, eV": {"HSE06": 3.81, "r²SCAN": 3.85, "PBEsol": 3.55}, "parts_of_PBEsol's_shift_eV": {"initial_state": 2.3, "final_state": 1.25}, "change_eV": {"HSE06": 1.09, "r²SCAN": 1.06, "PBEsol": 0.97}, "parts_of_PBEsol's_change_eV": {"initial_state": 1.17, "final_state": -0.2}, "size_check_eV": 0.14}, {"atom": "O259", "which": "4.8 Å from the defect's centre", "place": "5.9 Å into the amorphous SiO₂ from interface 1", "bonds_angstrom": {"Si165": 1.719, "Si195": 1.821, "Si174": 1.837}, "bond_angles_degrees": [112, 124, 125], "iao_charge": -0.86, "O 1s shift, eV": {"HSE06": 3.0, "r²SCAN": 2.96, "PBEsol": 2.81}, "parts_of_PBEsol's_shift_eV": {"initial_state": 3.13, "final_state": -0.32}, "change_eV": {"HSE06": 2.98, "r²SCAN": 2.92, "PBEsol": 2.79}, "parts_of_PBEsol's_change_eV": {"initial_state": 3.2, "final_state": -0.41}, "size_check_eV": 0.11}], "near_atoms_angstrom": {"O199": [2.38, 0.51, -0.72], "O262": [2.3, -0.16, 1.6], "Si174": [2.03, 1.7, -1.71], "O258": [-1.8, -1.36, 2.21], "O260": [1.71, -1.91, -2.24], "Si183": [3.38, 0.04, 0.45], "O247": [1.51, 0.84, -2.98], "O218": [1.24, 3.02, -1.2], "Si168": [1.99, -1.37, 2.59], "O241": [1.64, -2.68, 1.66], "O227": [-3.59, -0.01, -1.06], "O234": [0.69, -1.07, 3.52], "O201": [-0.95, -3.53, 1.19], "O248": [0.65, 1.68, 3.41], "O264": [-1.93, 1.07, 3.2], "O238": [-2.2, -0.42, -3.2], "Si175": [-2.27, -2.75, 1.61], "O259": [3.71, 2.45, -1.7]}, "PBEsol's initial-state changes of the near atoms' lines, with no hole, eV": {"O199 1s": 1.33, "O262 1s": 0.81, "Si174 2p": 1.52, "O258 1s": 1.09, "O260 1s": 0.99, "Si183 2p": 1.06, "O247 1s": 1.79, "O218 1s": 1.28, "Si168 2p": 0.8, "O241 1s": 0.89, "O227 1s": 1.02, "O234 1s": 0.61, "O201 1s": 0.97, "O248 1s": 0.53, "O264 1s": 0.9, "O238 1s": 0.74, "Si175 2p": 1.17}}, {"charge": "+1", "net_spin_moment_mu_B": 1, "hirshfeld_spins_in_dft's_HSE06": {"Si174": 0.69}, "Fermi levels at which our DFT code's HSE06 has it lowest of the charges that stayed at the defect, in eV over the valence edge of 4H-SiC where that layer comes nearest, in a gap of 3.13 eV": [1.74, 2.11], "place": "4.6 Å into the amorphous SiO₂ from interface 2", "new_bonds_angstrom": {"Si175–O222": 1.81}, "atoms_with_a_hole": [{"atom": "Si174", "which": "2.1 Å from the defect's centre", "place": "5.9 Å into the amorphous SiO₂ from interface 2", "bonds_angstrom": {"O199": 1.637, "O247": 1.658, "O218": 1.674}, "bond_angles_degrees": [97, 111, 123], "iao_charge": 1.4, "size_check_eV": 0.15}, {"atom": "Si175", "which": "3.9 Å from the defect's centre", "place": "3.0 Å into the amorphous SiO₂ from interface 2", "bonds_angstrom": {"O201": 1.585, "O258": 1.591, "O223": 1.596, "O222": 1.808}, "iao_charge": 1.83, "Si 2p shift, eV": {"HSE06": 3.56, "r²SCAN": 3.59, "PBEsol": 3.31}, "parts_of_PBEsol's_shift_eV": {"initial_state": 2.06, "final_state": 1.25}, "change_eV": {"HSE06": 0.84, "r²SCAN": 0.8, "PBEsol": 0.73}, "parts_of_PBEsol's_change_eV": {"initial_state": 0.94, "final_state": -0.21}, "size_check_eV": 0.15}, {"atom": "O259", "which": "5.3 Å from the defect's centre", "place": "6.1 Å into the amorphous SiO₂ from interface 1", "bonds_angstrom": {"Si165": 1.605, "Si195": 1.608}, "bond_angles_degrees": [155], "iao_charge": -0.93, "O 1s shift, eV": {"HSE06": 0.18, "r²SCAN": 0.2, "PBEsol": 0.16}, "parts_of_PBEsol's_shift_eV": {"initial_state": 0.07, "final_state": 0.09}, "change_eV": {"HSE06": 0.15, "r²SCAN": 0.16, "PBEsol": 0.14}, "parts_of_PBEsol's_change_eV": {"initial_state": 0.14, "final_state": 0.0}, "size_check_eV": 0.1}], "near_atoms_angstrom": {"Si174": [1.13, 1.25, -1.31], "O262": [2.29, -0.16, 1.48], "O199": [2.57, 0.6, -0.92], "O247": [0.96, 0.52, -2.79], "O258": [-1.76, -1.33, 2.22], "O218": [1.15, 2.91, -1.11], "Si183": [3.42, 0.1, 0.35], "O260": [1.68, -2.05, -2.21], "Si168": [2.0, -1.34, 2.52], "O241": [1.66, -2.69, 1.65], "O227": [-3.53, -0.02, -1.08], "O234": [0.72, -1.03, 3.49], "Si176": [1.58, -0.89, -3.36], "O201": [-0.93, -3.52, 1.19], "O248": [0.66, 1.7, 3.4], "Si175": [-2.23, -2.72, 1.61], "O264": [-1.93, 1.1, 3.2], "O259": [4.21, 2.79, -1.51]}, "PBEsol's initial-state changes of the near atoms' lines, with no hole, eV": {"Si174 2p": -0.45, "O262 1s": 0.3, "O199 1s": 0.28, "O247 1s": 0.3, "O258 1s": 0.83, "O218 1s": 0.02, "Si183 2p": 0.19, "O260 1s": 0.15, "Si168 2p": 0.45, "O241 1s": 0.44, "O227 1s": 0.58, "O234 1s": 0.24, "Si176 2p": 0.05, "O248 1s": 0.27, "Si175 2p": 0.94, "O264 1s": 0.65}}, {"charge": "0", "net_spin_moment_mu_B": 0, "Fermi levels at which our DFT code's HSE06 has it lowest of the charges that stayed at the defect, in eV over the valence edge of 4H-SiC where that layer comes nearest, in a gap of 3.13 eV": [2.12, 3.13], "place": "4.6 Å into the amorphous SiO₂ from interface 2", "atoms_with_a_hole": [{"atom": "Si174", "which": "1.5 Å from the defect's centre", "place": "5.5 Å into the amorphous SiO₂ from interface 2", "bonds_angstrom": {"O199": 1.645, "O247": 1.669, "O218": 1.721}, "bond_angles_degrees": [95, 106, 118], "iao_charge": 1.39, "Si 2p shift, eV": {"HSE06": 2.28, "r²SCAN": 2.27, "PBEsol": 2.14}, "parts_of_PBEsol's_shift_eV": {"initial_state": 1.52, "final_state": 0.62}, "change_eV": {"HSE06": -0.94, "r²SCAN": -1.01, "PBEsol": -0.94}, "parts_of_PBEsol's_change_eV": {"initial_state": -0.05, "final_state": -0.89}, "size_check_eV": -0.01}, {"atom": "Si175", "which": "1.5 Å from the defect's centre", "place": "4.1 Å into the amorphous SiO₂ from interface 2", "bonds_angstrom": {"O223": 1.626, "O258": 1.629, "O201": 1.643}, "bond_angles_degrees": [102, 102, 107], "iao_charge": 1.39, "Si 2p shift, eV": {"HSE06": 1.87, "r²SCAN": 1.89, "PBEsol": 1.79}, "parts_of_PBEsol's_shift_eV": {"initial_state": 1.14, "final_state": 0.65}, "change_eV": {"HSE06": -0.85, "r²SCAN": -0.91, "PBEsol": -0.8}, "parts_of_PBEsol's_change_eV": {"initial_state": 0.02, "final_state": -0.82}, "size_check_eV": 0.0}, {"atom": "O259", "which": "5.2 Å from the defect's centre", "place": "6.0 Å into the amorphous SiO₂ from interface 1", "bonds_angstrom": {"Si165": 1.608, "Si195": 1.619}, "bond_angles_degrees": [146], "iao_charge": -0.93, "O 1s shift, eV": {"HSE06": 0.01, "r²SCAN": 0.02, "PBEsol": 0.01}, "parts_of_PBEsol's_shift_eV": {"initial_state": -0.08, "final_state": 0.09}, "change_eV": {"HSE06": -0.02, "r²SCAN": -0.01, "PBEsol": -0.02}, "parts_of_PBEsol's_change_eV": {"initial_state": -0.01, "final_state": -0.01}, "size_check_eV": 0.0}], "near_atoms_angstrom": {"Si175": [-0.8, -1.14, 0.55], "Si174": [0.93, 0.8, -0.87], "O247": [0.7, 0.24, -2.43], "O223": [-2.12, -1.44, -0.35], "O258": [-1.46, -0.87, 2.01], "O199": [2.53, 0.43, -0.81], "O201": [-0.04, -2.58, 0.77], "O218": [0.82, 2.5, -0.61], "O262": [2.69, -0.35, 1.5], "O260": [1.66, -2.22, -2.13], "Si176": [1.47, -0.99, -3.21], "Si183": [3.66, 0.06, 0.28], "O234": [1.02, -1.08, 3.46], "Si168": [2.39, -1.44, 2.62], "O248": [0.66, 1.66, 3.41], "Si171": [-3.63, -1.27, -0.91], "Si182": [-2.5, -0.37, 3.13], "O259": [4.0, 2.92, -1.54]}, "PBEsol's initial-state changes of the near atoms' lines, with no hole, eV": {"Si175 2p": 0.02, "Si174 2p": -0.05, "O247 1s": 0.04, "O223 1s": 0.07, "O258 1s": 0.06, "O199 1s": 0.05, "O201 1s": 0.05, "O218 1s": -0.03, "O262 1s": 0.03, "O260 1s": -0.02, "Si176 2p": 0.04, "Si183 2p": 0.04, "O234 1s": 0.0, "Si168 2p": -0.01, "O248 1s": 0.02, "Si171 2p": 0.04, "Si182 2p": 0.06}}], "agreement_of_the_functionals_on_the_changes": {"margin": 0.1, "all methods": {"on_each_atom's_sign": {"agree": 7, "disagree": 0, "too_close_to_tell": 1}, "on_each_pair's_order": {"agree": 27, "disagree": 0, "too_close_to_tell": 1}}, "r²SCAN against HSE06": {"on_each_atom's_sign": {"agree": 7, "disagree": 0, "too_close_to_tell": 1}, "on_each_pair's_order": {"agree": 27, "disagree": 0, "too_close_to_tell": 1}, "mean_difference": -0.0325, "mean_absolute_difference_as_percent_of_the_mean_size": 3.6, "mean_absolute_difference_in_changes_between_atoms_as_percent_of_their_mean_size": 2.4}, "PBEsol against HSE06": {"on_each_atom's_sign": {"agree": 7, "disagree": 0, "too_close_to_tell": 1}, "on_each_pair's_order": {"agree": 27, "disagree": 0, "too_close_to_tell": 1}, "mean_difference": -0.0588, "mean_absolute_difference_as_percent_of_the_mean_size": 6.7, "mean_absolute_difference_in_changes_between_atoms_as_percent_of_their_mean_size": 6.2}}, "median minutes for one hole on 32 CPUs, with each functional starting from the last one's orbitals": {"PBEsol": 2.8, "r²SCAN": 3.5, "HSE06": 17.6}, "run_times": ["single points of the ground state in VASP, in PBEsol, then r²SCAN, then HSE06, 4 runs (264 to 265 atoms): 1,656 to 3,976 s each on 32 vCPUs (AMD EPYC).", "single points with a core hole in VASP, in PBEsol, then r²SCAN, then HSE06, 17 runs (264 to 265 atoms): 1,045 to 2,566 s each on 32 vCPUs (AMD EPYC, Intel Xeon).", "single points with a core hole and no empty bands in VASP, from PBEsol's ground state, in PBEsol, then r²SCAN (264 atoms): 605 s on 32 vCPUs (AMD EPYC).", "single points with a core hole in VASP, in PBEsol, then r²SCAN, 3 runs (264 atoms): 405 to 1,801 s each on 32 vCPUs (AMD EPYC)."]}